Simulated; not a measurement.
{"series": "Capture at the (0/-1) level of defects on a site of Ge in germanium", "what_changes": "the atom that is put in", "about": "These values are gathered from the members' own records, and the series may have further members that aren't given here. A pair of members is compared in the methods that have both. The methods disagree on it if two put it in opposite orders, each by more than any stated margin, and it's otherwise too close to tell if one is within that margin. Signs are counted likewise. A percentage is null where the mean size is within the margin. Agreement between methods doesn't show that they're right.", "quantities": [{"quantity": "the level above the valence band, in eV", "methods_and_checks": ["DFT, in supercells of 120 to 224 sites, with the screened hybrid HSE06, r²SCAN with 1/ε∞ of exact exchange (DD-r²SCAN), the middle-range hybrid HISS and plain r²SCAN. Each has its own band edges and its own curves, along the line between the two charges' minima. A small v is a vacancy. HSE06's levels passed their lab check, missing 55 measured ones, mostly in Si, Ge and GaN, by 0.13 eV on average (10% of the gap), while HISS's and r²SCAN's failed it. HSE06's differences within a host missed by 0.14 eV, nearly their own mean size, its only three in oxides were about 0.4 eV too shallow, and no gate oxide or silicon nitride was checked."], "members": [{"member": "v_Ge", "note": "Its own record has further notes.", "DD-r²SCAN": 0.21}, {"member": "N_Ge", "note": "Its own record has further notes.", "HISS": 0.57}, {"member": "O_Ge", "note": "Its own record has further notes. In O_Ge(-1), O has left its site.", "HISS": 0.44}, {"member": "Ti_Ge"}, {"member": "Cr_Ge", "note": "Its own record has further notes."}, {"member": "Mn_Ge", "note": "Its own record has further notes.", "HSE06": 0.19}, {"member": "Co_Ge", "note": "Its own record has further notes."}, {"member": "Ni_Ge", "note": "Its own record has further notes."}, {"member": "Cu_Ge", "note": "Its own record has further notes."}, {"member": "Nb_Ge", "note": "It's outside the gap in r²SCAN."}, {"member": "Mo_Ge", "note": "Its own record has further notes. It's outside the gap in DD-r²SCAN and r²SCAN.", "HSE06": 0.72, "HISS": 0.97, "r²SCAN": 0.55}, {"member": "Tc_Ge", "note": "It's outside the gap in r²SCAN."}, {"member": "Ru_Ge", "note": "Its own record has further notes. It's outside the gap in DD-r²SCAN and r²SCAN.", "DD-r²SCAN": 0.72, "HISS": 0.86, "r²SCAN": 0.53}, {"member": "Rh_Ge", "note": "Its own record has further notes.", "DD-r²SCAN": 0.46, "HISS": 0.57}, {"member": "Pd_Ge", "note": "Its own record has further notes.", "HISS": 0.55}, {"member": "Ag_Ge", "note": "Its own record has further notes."}, {"member": "Ta_Ge", "HISS": 0.48}, {"member": "W_Ge", "note": "Its own record has further notes. It's outside the gap in r²SCAN.", "HSE06": 0.72, "DD-r²SCAN": 0.69, "HISS": 0.97}, {"member": "Re_Ge", "note": "It's outside the gap in r²SCAN."}, {"member": "Os_Ge", "note": "It's outside the gap in DD-r²SCAN and r²SCAN.", "HSE06": 0.78, "r²SCAN": 0.53}, {"member": "Ir_Ge", "note": "Its own record has further notes. It's outside the gap in r²SCAN.", "DD-r²SCAN": 0.51, "HISS": 0.63, "r²SCAN": 0.47}, {"member": "Pt_Ge", "note": "Its own record has further notes.", "HSE06": 0.48, "DD-r²SCAN": 0.46, "HISS": 0.57}, {"member": "Au_Ge", "note": "Its own record has further notes."}, {"member": "Hg_Ge", "note": "Its own record has further notes.", "HISS": 0.19}]}, {"quantity": "the mean of the two charges' relaxation energies, in eV", "methods_and_checks": ["DFT, in supercells of 120 to 224 sites, with the screened hybrid HSE06, r²SCAN with 1/ε∞ of exact exchange (DD-r²SCAN), the middle-range hybrid HISS and plain r²SCAN. Each has its own band edges and its own curves, along the line between the two charges' minima. A small v is a vacancy. These missed their lab check: 20 in HSE06, mostly in GaN, were too large by 0.17 eV on average (53% of their mean), as an offset and not a factor, though changes within a host were good to 28%."], "members": [{"member": "v_Ge", "note": "Its own record has further notes."}, {"member": "N_Ge", "note": "Its own record has further notes. HSE06's, DD-r²SCAN's and r²SCAN's rest on an extended curve."}, {"member": "O_Ge", "note": "Its own record has further notes. In O_Ge(-1), O has left its site."}, {"member": "Ti_Ge"}, {"member": "Cr_Ge", "note": "Its own record has further notes."}, {"member": "Mn_Ge", "note": "Its own record has further notes."}, {"member": "Co_Ge", "note": "Its own record has further notes."}, {"member": "Ni_Ge", "note": "Its own record has further notes. HSE06's, DD-r²SCAN's, HISS's and r²SCAN's rest on an extended curve. In DD-r²SCAN Ni_Ge(-1) changes its electronic state on the way to the conduction band, probably as its remaining hole hops to the carrier's atom."}, {"member": "Cu_Ge", "note": "Its own record has further notes."}, {"member": "Nb_Ge"}, {"member": "Mo_Ge", "note": "Its own record has further notes."}, {"member": "Tc_Ge"}, {"member": "Ru_Ge", "note": "Its own record has further notes."}, {"member": "Rh_Ge", "note": "Its own record has further notes."}, {"member": "Pd_Ge", "note": "Its own record has further notes."}, {"member": "Ag_Ge", "note": "Its own record has further notes."}, {"member": "Ta_Ge"}, {"member": "W_Ge", "note": "Its own record has further notes."}, {"member": "Re_Ge"}, {"member": "Os_Ge", "note": "HSE06's and DD-r²SCAN's rest on an extended curve."}, {"member": "Ir_Ge", "note": "Its own record has further notes."}, {"member": "Pt_Ge", "note": "Its own record has further notes."}, {"member": "Au_Ge", "note": "Its own record has further notes."}, {"member": "Hg_Ge", "note": "Its own record has further notes."}]}, {"quantity": "the classical barrier to capturing an electron, in eV, where the level is in the gap and the curves give one under 2.5", "methods_and_checks": ["DFT, in supercells of 120 to 224 sites, with the screened hybrid HSE06, r²SCAN with 1/ε∞ of exact exchange (DD-r²SCAN), the middle-range hybrid HISS and plain r²SCAN. Each has its own band edges and its own curves, along the line between the two charges' minima. A small v is a vacancy. These missed their lab check: half of 16 in HSE06 were 0.12 to 2.3 eV where the measured activation energy is under 0.09, so a high one doesn't show that the real capture is slow."], "members": [{"member": "v_Ge", "note": "Its own record has further notes. HSE06's, HISS's and r²SCAN's rest on an extended curve."}, {"member": "N_Ge", "note": "Its own record has further notes. HSE06's is not found, as the level stops moving. HISS's rests on an extended curve."}, {"member": "O_Ge", "note": "Its own record has further notes. In O_Ge(-1), O has left its site. HSE06's, DD-r²SCAN's and r²SCAN's rest on an extended curve."}, {"member": "Ti_Ge", "note": "HSE06's rests on an extended curve."}, {"member": "Cr_Ge", "note": "Its own record has further notes. HSE06's, DD-r²SCAN's, HISS's and r²SCAN's rest on an extended curve.", "r²SCAN": 0.0}, {"member": "Mn_Ge", "note": "Its own record has further notes. HSE06's, DD-r²SCAN's, HISS's and r²SCAN's rest on an extended curve."}, {"member": "Co_Ge", "note": "Its own record has further notes. HSE06's, DD-r²SCAN's and r²SCAN's rest on an extended curve."}, {"member": "Ni_Ge", "note": "Its own record has further notes. HSE06's is 0.6 to 2.2, by where the extension begins. DD-r²SCAN's rests on an extended curve. In HSE06 the range of the electron's barrier includes an extension from a point at which two orbitals seem to mix, which tends to be too high. In DD-r²SCAN Ni_Ge(-1) changes its electronic state on the way to the conduction band, probably as its remaining hole hops to the carrier's atom."}, {"member": "Cu_Ge", "note": "Its own record has further notes. HSE06's, DD-r²SCAN's and r²SCAN's rest on an extended curve."}, {"member": "Nb_Ge", "note": "HSE06's is over 2.5."}, {"member": "Mo_Ge", "note": "Its own record has further notes.", "HSE06": 0.0, "HISS": 0.0}, {"member": "Tc_Ge"}, {"member": "Ru_Ge", "note": "Its own record has further notes. HISS's rests on an extended curve."}, {"member": "Rh_Ge", "note": "Its own record has further notes. HSE06's is not found, as too few points count. DD-r²SCAN's rests on an extended curve.", "DD-r²SCAN": 0.0}, {"member": "Pd_Ge", "note": "Its own record has further notes. HSE06's and HISS's rest on an extended curve."}, {"member": "Ag_Ge", "note": "Its own record has further notes."}, {"member": "Ta_Ge"}, {"member": "W_Ge", "note": "Its own record has further notes. HSE06's rests on an extended curve.", "HSE06": 0.0}, {"member": "Re_Ge"}, {"member": "Os_Ge", "note": "HSE06's and HISS's rest on an extended curve.", "HISS": 0.0}, {"member": "Ir_Ge", "note": "Its own record has further notes. HSE06's is not found, as too few points count. DD-r²SCAN's rests on an extended curve.", "DD-r²SCAN": 0.0}, {"member": "Pt_Ge", "note": "Its own record has further notes. HSE06's, DD-r²SCAN's and HISS's rest on an extended curve."}, {"member": "Au_Ge", "note": "Its own record has further notes. HSE06's, DD-r²SCAN's and r²SCAN's rest on an extended curve."}, {"member": "Hg_Ge", "note": "Its own record has further notes. HSE06's and DD-r²SCAN's rest on an extended curve."}]}, {"quantity": "the classical barrier to capturing a hole, in eV, where the level is in the gap and the curves give one under 2.5", "methods_and_checks": ["DFT, in supercells of 120 to 224 sites, with the screened hybrid HSE06, r²SCAN with 1/ε∞ of exact exchange (DD-r²SCAN), the middle-range hybrid HISS and plain r²SCAN. Each has its own band edges and its own curves, along the line between the two charges' minima. A small v is a vacancy. These missed their lab check: half of 16 in HSE06 were 0.12 to 2.3 eV where the measured activation energy is under 0.09, so a high one doesn't show that the real capture is slow."], "members": [{"member": "v_Ge", "note": "Its own record has further notes. HSE06's rests on an extended curve."}, {"member": "N_Ge", "note": "Its own record has further notes. HSE06's, DD-r²SCAN's and HISS's rest on an extended curve.", "HSE06": 0.0, "DD-r²SCAN": 0.0}, {"member": "O_Ge", "note": "Its own record has further notes. In O_Ge(-1), O has left its site. HSE06's, DD-r²SCAN's, HISS's and r²SCAN's rest on an extended curve."}, {"member": "Ti_Ge"}, {"member": "Cr_Ge", "note": "Its own record has further notes. HSE06's, DD-r²SCAN's, HISS's and r²SCAN's rest on an extended curve."}, {"member": "Mn_Ge", "note": "Its own record has further notes. HSE06's, DD-r²SCAN's and HISS's rest on an extended curve."}, {"member": "Co_Ge", "note": "Its own record has further notes. HSE06's, DD-r²SCAN's and HISS's rest on an extended curve."}, {"member": "Ni_Ge", "note": "Its own record has further notes. HSE06's, DD-r²SCAN's, HISS's and r²SCAN's rest on an extended curve.", "HSE06": 0.0, "HISS": 0.0}, {"member": "Cu_Ge", "note": "Its own record has further notes. HSE06's and DD-r²SCAN's rest on an extended curve."}, {"member": "Nb_Ge", "note": "HISS's rests on an extended curve."}, {"member": "Mo_Ge", "note": "Its own record has further notes."}, {"member": "Tc_Ge", "note": "HISS's rests on an extended curve.", "DD-r²SCAN": 0.0}, {"member": "Ru_Ge", "note": "Its own record has further notes. HSE06's is not found, as too few points count. HISS's rests on an extended curve."}, {"member": "Rh_Ge", "note": "Its own record has further notes. HSE06's, DD-r²SCAN's and HISS's rest on an extended curve."}, {"member": "Pd_Ge", "note": "Its own record has further notes. HSE06's is not found, as the level stops moving. DD-r²SCAN's rests on an extended curve."}, {"member": "Ag_Ge", "note": "Its own record has further notes. HSE06's is 0.1 to 0.3, by where the extension begins. DD-r²SCAN's, HISS's and r²SCAN's rest on an extended curve."}, {"member": "Ta_Ge", "note": "HSE06's, DD-r²SCAN's, HISS's and r²SCAN's rest on an extended curve."}, {"member": "W_Ge", "note": "Its own record has further notes."}, {"member": "Re_Ge", "note": "HSE06's and DD-r²SCAN's rest on an extended curve.", "DD-r²SCAN": 0.0}, {"member": "Os_Ge", "note": "HSE06's and HISS's rest on an extended curve."}, {"member": "Ir_Ge", "note": "Its own record has further notes. HSE06's, DD-r²SCAN's and HISS's rest on an extended curve."}, {"member": "Pt_Ge", "note": "Its own record has further notes. HSE06's is not found, as the level stops moving."}, {"member": "Au_Ge", "note": "Its own record has further notes. HSE06's is not found, as the level stops moving. DD-r²SCAN's and r²SCAN's rest on an extended curve."}, {"member": "Hg_Ge", "note": "Its own record has further notes. HSE06's, DD-r²SCAN's, HISS's and r²SCAN's rest on an extended curve."}]}]}